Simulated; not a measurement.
{"formula": "NaBiO3", "space_group": "R-3", "property": "an insulator's gap by self-consistent GW, with excitons in the screening", "method": {"name": "QSGW with the vertex, starting from the crystal as relaxed in r²SCAN", "program": "VASP 6.6.1; our DFT code", "as_run": ["QSGW with the vertex, by VASP on top of our DFT code's G₀W₀, on the structure that r²SCAN relaxed in our DFT code, without spin–orbit coupling or phonons. Starting from HSE06, the levels and orbitals are iterated in both G and the screening, first plainly and then with the attraction between electrons and holes in the screening."], "by_quantity": ["band gap, least direct gap: QSGW with the vertex"], "in_general": "Quasiparticle self-consistent GW, with a vertex that adds the attraction between electrons and holes to its screening, and so removes most of plain QSGW's excess. A like method missed measured gaps by 0.3 eV on average over 101 crystals (Großmann and colleagues, 2025). Spin–orbit coupling and phonons, which both narrow gaps, are left out. Our DFT code calculates the first step and VASP the further cycles. Our own scripts extrapolate the first step in plane waves and k-points, add the cycles' change, corrected for their coarse mesh, and interpolate onto denser bands.", "caveats": ["The vertex's step is from 8 k-points, with 30 filled bands and 41 empty ones. The numerical error is about ±0.25 eV, its largest part from the vertex's bands and cycles."]}, "notes": ["QSGW with the vertex, by VASP on top of our DFT code's G₀W₀, on the structure that r²SCAN relaxed in our DFT code, without spin–orbit coupling or phonons. Starting from HSE06, the levels and orbitals are iterated in both G and the screening, first plainly and then with the attraction between electrons and holes in the screening.", "The attraction between electrons and holes makes the electrons screen more strongly, and that is what narrows the gap."], "structure": {"cell": {"a": 5.586, "c": 15.893}, "sites": [["Na", "6c", 0, 0, 0.1388], ["Bi", "6c", 0, 0, 0.3433], ["O", "18f", 0.0169, 0.3869, 0.9254]], "relaxed_in": "r²SCAN", "starting_structure": "a measured one from the Crystallography Open Database"}, "values": {"band_gap_by_QSGW_with_the_vertex_in_eV": 3.6, "least_direct_gap_by_QSGW_with_the_vertex_in_eV": 3.71}, "notes_on_the_results": {"notes": ["Band gap by QSGW with the vertex: 3.60 eV, indirect, from a point near k = (0.5, −0.31, 0.22) to Γ. The least direct gap is 3.71 eV, at Γ. Here k is in the reciprocal axes of the conventional cell.", "Between the two edge states HSE06 gives a gap of 2.63 eV, one step of GW from it gives 3.49, QSGW gives 4.23 and QSGW with the vertex gives 3.60.", "Spin–orbit coupling widens r²SCAN's gap by 0.03 eV, which isn't included."], "on_the_method": {"uncertainty_of_the_calculation": {"band gap": "0.25 eV"}}}, "run_times": {"this_calculation": ["Our DFT code, G₀W₀@HSE06 quasiparticle energies with their ground state (10 atoms, 16 k-points, 367 bands, 100 eV screening cutoff): 22 s on 4 vCPUs (Intel Xeon).", "Our DFT code, G₀W₀@HSE06 quasiparticle energies with their ground state (10 atoms, 50 k-points, 367 bands, 100 eV screening cutoff): 16 s on 16 vCPUs (AMD EPYC).", "Our DFT code, G₀W₀@r²SCAN quasiparticle energies with their ground state, 4 runs (10 atoms, 4 k-points): from 6 s (367 bands, 100 eV screening cutoff) to 22 s (1,413 bands, 260 eV screening cutoff) on 4 vCPUs (Intel Xeon), summing to 49 s.", "Our DFT code, r²SCAN single point with band energies, 2 runs (10 atoms, 4×4×4 k-mesh): 4 s (bands at 8 k-points) and 5 s (bands at 2 k-points) on 4 vCPUs (Intel Xeon).", "Our DFT code, r²SCAN+SOC single point with band energies (10 atoms, 4×4×4 k-mesh, with a search for the band edges over many further k-points): 14 s on 16 vCPUs (AMD EPYC)."]}}